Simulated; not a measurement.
{"formula": "K2Cu3As4O12", "space_group": "C2/m", "property": "orbital make-up of the electronic states", "method": {"name": "r²SCAN+U (U = 3 eV on Cu), with Löwdin's projections of the states", "program": "our DFT code", "known_error": "In our tests on eleven compounds of Cr to Ni, VASP's U, which acts on other orbitals than our DFT code's, gave the d states 1 to 9 points more of the valence edge, in one made the lowest empty state another band's, and moved the d states' centre up by up to 0.4 eV and the anion's p down by up to 0.6 in the five where those were compared, while another choice of orbitals often changes a share by 10 to 60% of itself."}, "notes": ["Our DFT code projects the states on free atoms' orbitals, made orthogonal by Löwdin's method, and our own script averages over energy, so counts and shares are approximate.", "A shell's centre is the mean energy of the middle 80% of its filled states, over all its element's atoms, and its marks are the means around their 10% and 90% points. Its count includes its share of the bonds, so a formally empty shell has one too.", "What a shell has below the lowest energy that is counted, as in the 2s bands of N, O and F, is left out, so its count can be short.", "Energies are from the valence-band top, and states are counted down to −12 eV, or −17 for K 3p and As 4s. A shell may have gaps between its marks, so its centre is a mean and needn't be a level. Weight in a distant band can pull a mark far out, and the centre too.", "The U lowers the filled states of the shell that it acts on and raises the empty ones, so these figures depend on its size.", "The shares of the highest filled and the lowest empty state are means over any states that are degenerate with them. Those within 0.3 eV can differ, since a flatter band nearby can outweigh that state.", "The rest of the states lies in shells that aren't named, such as most elements' outer s, or in no orbital, as between the atoms. Most metals' empty p shells aren't projected on, so their neighbours' counts and shares take in part of that weight.", "The remaining notes are on the crystal's structure and ground state.", "In our tests on ten oxides and oxychlorides of divalent Cu, the gap in r²SCAN with a U missed measured ones by 0.4 eV on average, and was from 1.0 too narrow to 0.4 too wide.", "r²SCAN+U can choose the wrong magnetic order, or give one to a crystal that really has none."], "caution": "The crystal's structure or ground state is in some doubt; see the notes after the results.", "structure": {"cell": {"a": 10.358, "b": 5.39, "c": 11.274, "beta": 110.84}, "sites": [["K", "4i", 0.3609, 0, 0.5759], ["Cu", "2a", 0, 0, 0], ["Cu", "4i", 0.2349, 0, 0.2415], ["As", "4i", 0.0803, 0, 0.692], ["As", "4i", 0.3268, 0, 0.9561], ["O", "4i", 0.0909, 0, 0.3573], ["O", "4i", 0.1423, 0, 0.8589], ["O", "8j", 0.1218, 0.2457, 0.1164], ["O", "8j", 0.1441, 0.2548, 0.6457]], "relaxed_in": "r²SCAN+U (U = 3 eV on Cu)", "starting_structure": "a measured one from the Crystallography Open Database"}, "values": {"filled_shells": {"K 3p": {"electrons_per_atom": 6.0, "centre_eV": -11.6, "lower_mark_eV": -11.7, "upper_mark_eV": -11.4}, "Cu 3d": {"electrons_per_atom": 9.2, "centre_eV": -3.28, "lower_mark_eV": -5.4, "upper_mark_eV": -1.3}, "As 4s": {"electrons_per_atom": 0.9, "centre_eV": -7.6, "lower_mark_eV": -10.2, "upper_mark_eV": -0.8}, "As 4p": {"electrons_per_atom": 1.5, "centre_eV": -4.35, "lower_mark_eV": -6.8, "upper_mark_eV": -0.9}, "O 2p": {"electrons_per_atom": 5.0, "centre_eV": -2.99, "lower_mark_eV": -6.7, "upper_mark_eV": -0.9}}, "shares_within_0.3_eV_of_the_valence_band_top_percent": {"O 2p": 62, "Cu 3d": 13, "As 4p": 11, "As 4s": 9, "the rest": 4}, "shares_within_0.3_eV_of_the_conduction_band_bottom_percent": {"Cu 3d": 66, "O 2p": 24, "As 4p": 4, "As 4s": 1, "the rest": 6}, "shares_of_the_highest_filled_state_percent": {"O 2p": 68, "Cu 3d": 13, "As 4s": 8, "As 4p": 7, "the rest": 3}, "shares_of_the_lowest_empty_state_percent": {"Cu 3d": 65, "O 2p": 20, "As 4p": 6, "As 4s": 1, "the rest": 8}}, "ground_state": {"method": "r²SCAN+U", "program": "our DFT code", "energy_above_hull_meV_per_atom": 0, "magnetic_order": "antiferromagnetic"}, "notes_on_the_results": {"notes": ["The highest energy at which K 3p holds most of the states is −11.38 eV, and the next band begins 0.90 eV above that.", "The remaining notes are on the crystal's structure and ground state.", "The electrons with a U may settle in several states, and this is the lowest that a search found in this cell."]}, "run_times": {"this_property": ["Our DFT code, r²SCAN+U single point with density of states (42 atoms, 45 k-points, 360-point k-mesh for the density of states, spin-polarised): 7.1 min on 16 vCPUs (AMD EPYC)."]}}